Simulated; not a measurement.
{"formula": "Li3Ce3HfS8", "space_group": "R-3m", "property": "orbital make-up of the electronic states", "method": {"name": "r²SCAN, with Löwdin's projections of the states", "program": "our DFT code", "known_error": "In our tests on 61 crystals, our DFT code and VASP agreed within 0.05 eV on a centre and 1 point on a share nine times in ten, but another choice of orbitals often changes a share by 10 to 60% of itself, and typically moves a centre by 0.1 eV, or by 0.3 for an early metal's d and 0.7 for a metal's p."}, "notes": ["Our DFT code projects the states on free atoms' orbitals, made orthogonal by Löwdin's method, and our own script averages over energy, so counts and shares are approximate.", "A shell's centre is the mean energy of the middle 80% of its filled states, over all its element's atoms, and its marks are the means around their 10% and 90% points. Its count includes its share of the bonds, so a formally empty shell has one too.", "The shares of the highest filled and the lowest empty state are means over any states that are degenerate with them. Those within 0.3 eV can differ, since a flatter band nearby can outweigh that state.", "The rest of the states lies in shells that aren't named, such as most elements' outer s, or in no orbital, as between the atoms. Most metals' empty p shells aren't projected on, so their neighbours' counts and shares take in part of that weight.", "The d shell of Ce is wide enough to take in part of the neighbours' states, so its weight in the filled states can be too high.", "These states are calculated without spin–orbit coupling, which would split Ce 4f and Hf 5d.", "The remaining notes are on the crystal's structure and ground state.", "r²SCAN leaves the 4f electron of trivalent Ce at the Fermi level, which can make an insulator a metal. A partly filled 4f shell has several states in r²SCAN, and a calculation can end in one that is up to 0.1 eV per atom above the lowest.", "Beside the open 4f shell of trivalent Ce, Eu or Yb, the gap in r²SCAN usually opens at the 4f levels, and was 4 to 8 times too narrow in our tests on five oxides.", "r²SCAN can choose the wrong magnetic order, or give one to a crystal that really has none."], "caution": "The crystal's structure or ground state is in some doubt; see the notes after the results.", "values": {"filled_shells": {"Ce 5d": {"electrons_per_atom": 1.7, "centre_eV": null, "lower_mark_eV": null, "upper_mark_eV": -2.6}, "Ce 4f": {"electrons_per_atom": 1.2, "centre_eV": -0.33, "lower_mark_eV": -2.6, "upper_mark_eV": 0.0}, "Hf 5d": {"electrons_per_atom": 2.5, "centre_eV": null, "lower_mark_eV": null, "upper_mark_eV": -3.1}, "S 3p": {"electrons_per_atom": 4.8, "centre_eV": -3.31, "lower_mark_eV": -4.6, "upper_mark_eV": -2.2}}, "shares_within_0.3_eV_of_the_valence_band_top_percent": {"Ce 4f": 99, "Ce 5d": 1}, "shares_within_0.3_eV_of_the_conduction_band_bottom_percent": {"Ce 5d": 46, "Hf 5d": 23, "Ce 4f": 13, "S 3p": 11, "the rest": 7}, "shares_of_the_highest_filled_state_percent": {"Ce 4f": 99}, "shares_of_the_lowest_empty_state_percent": {"Ce 5d": 57, "Hf 5d": 25, "S 3p": 11, "the rest": 7}}, "structure": {"cell": {"a": 8.089, "c": 18.316}, "sites": [["Li", "9d", 0.5, 0, 0.5], ["Ce", "9e", 0.5, 0, 0], ["Hf", "3a", 0, 0, 0], ["S", "6c", 0, 0, 0.2478], ["S", "18h", 0.1506, 0.8494, 0.0804]], "relaxed_in": "r²SCAN", "starting_structure": "a calculated one from the Alexandria database"}, "ground_state": {"method": "r²SCAN", "program": "our DFT code", "energy_above_hull_meV_per_atom": 47, "magnetic_order": "antiferromagnetic", "kind_of_order_is_decided_in_this_method": false}, "notes_on_the_results": {"notes": ["Part of Ce 5d lies far down, among the s bands, which pull its lower mark down to −13.0 eV, and can pull its centre too, which comes out at −4.69 eV, so neither is given as a value.", "Part of Hf 5d lies far down, among the s bands, which pull its lower mark down to −12.1 eV, and can pull its centre too, which comes out at −4.72 eV, so neither is given as a value.", "Energies are from the valence-band top, and states are counted down to −12 eV, or −17 for Ce 5d, Hf 5d and S 3p. A shell may have gaps between its marks, so its centre is a mean and needn't be a level. Weight in a distant band can pull a mark far out, and the centre too.", "The remaining notes are on the crystal's structure and ground state.", "The magnetic order is undecided, since the lowest states are too close to rank with confidence.", "The magnetic order is in doubt, since the runs that ranked the orders may have filled the orbitals differently."]}, "run_times": {"this_property": ["Our DFT code, r²SCAN single point with density of states (30 atoms, 5×5×5 k-mesh, 9×9×9 k-mesh for the density of states, spin-polarised): 26 min on 16 vCPUs (Intel Xeon)."]}}